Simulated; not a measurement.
{"formula": "Bi11Co2O20", "space_group": "P1", "property": "electric field gradients and quadrupole couplings", "method": {"name": "r²SCAN+U (U = 2.3 eV on Co)", "program": "dft", "known_error": "In our tests on 74 crystals, none a known magnet or with a U, 83 quadrupole couplings lay typically 10% from the measured ones, but small ones can be far off, and in four salts with nearly degenerate d orbitals Fe's Mössbauer splittings were mostly 1.6 to 3 times too large."}, "notes": ["The gradients are for atoms at rest. Vzz is the tensor's principal value of largest size. A coupling is the size of eQVzz/h, for the isotope's tabulated quadrupole moment Q (Stone, IAEA, INDC(NDS)-0833, 2021, and for Bi arXiv:2503.19488). A site's number counts its element's sites in the structure's order. The gradients are calculated with harder PAW data than usual, which can change the gradients at elements other than Bi by about a tenth.", "Spin–orbit coupling is left out, which can move the gradients at and beside Bi. In our tests it moved some heavy elements' by next to nothing, and Bi's in Bi₂Se₃ by over half.", "The gradients are those of the magnetic state, whose order, uneven filling of the orbitals or slight distortion can give a site a gradient or an asymmetry that the structure's symmetry forbids. Where it makes a site's atoms differ, the largest is given. An NQR line leaves out the hyperfine field of that order, which would split it.", "The remaining notes are on the crystal's structure and ground state.", "In our tests on oxides, the gap in r²SCAN with a U missed measured ones by 0.5 eV on average, and was about as often too wide as too narrow.", "r²SCAN+U can choose the wrong magnetic order, or give one to a crystal that really has none."], "caution": "Some of these results are doubtful; see the notes after them.", "structure": {"cell": {"a": 8.599, "b": 8.832, "c": 8.869, "alpha": 109.26, "beta": 108.6, "gamma": 108.86}, "sites": [["Bi", "1a", 0, 0, 0], ["Bi", "1a", 0.001, 0.5574, 0.8665], ["Bi", "1a", 0.2909, 0.1814, 0.5042], ["Bi", "1a", 0.321, 0.3526, 0.9574], ["Bi", "1a", 0.3419, 0.7042, 0.3538], ["Bi", "1a", 0.466, 0.011, 0.1563], ["Bi", "1a", 0.4891, 0.6885, 0.7903], ["Bi", "1a", 0.6467, 0.499, 0.4553], ["Bi", "1a", 0.8137, 0.667, 0.1707], ["Bi", "1a", 0.8443, 0.0574, 0.5354], ["Bi", "1a", 0.9481, 0.3403, 0.2985], ["Co", "1a", 0.1785, 0.875, 0.6562], ["Co", "1a", 0.6375, 0.1008, 0.8112], ["O", "1a", 0.0077, 0.9162, 0.7085], ["O", "1a", 0.0381, 0.0957, 0.2856], ["O", "1a", 0.1365, 0.861, 0.4382], ["O", "1a", 0.1486, 0.2585, 0.6655], ["O", "1a", 0.162, 0.8579, 0.0509], ["O", "1a", 0.1785, 0.6751, 0.6553], ["O", "1a", 0.2599, 0.5769, 0.0152], ["O", "1a", 0.4, 0.471, 0.5408], ["O", "1a", 0.4183, 0.227, 0.2751], ["O", "1a", 0.4157, 0.0787, 0.8014], ["O", "1a", 0.5008, 0.9528, 0.3741], ["O", "1a", 0.528, 0.6014, 0.2966], ["O", "1a", 0.5366, 0.4846, 0.9178], ["O", "1a", 0.5577, 0.8488, 0.6485], ["O", "1a", 0.7544, 0.4567, 0.2574], ["O", "1a", 0.7657, 0.1072, 0.0315], ["O", "1a", 0.7872, 0.2266, 0.4068], ["O", "1a", 0.7868, 0.7397, 0.8993], ["O", "1a", 0.8269, 0.2125, 0.76], ["O", "1a", 0.942, 0.5297, 0.071]], "relaxed_in": "r²SCAN+U (U = 2.3 eV on Co)", "starting_structure": "a calculated one from the Alexandria database"}, "values": {"sites": {"Bi1": {"Vzz_1e21_V_per_m2": -62.3, "asymmetry": 0.04, "Vzz_axis": "at 20° to its shortest bond (to O)", "isotope": "209Bi", "quadrupole_coupling_size_MHz": 636, "highest_NQR_line_MHz": 106}, "Bi2": {"Vzz_1e21_V_per_m2": -62.8, "asymmetry": 0.43, "Vzz_axis": "at 43° to its shortest bond (to O)", "isotope": "209Bi", "quadrupole_coupling_size_MHz": 641, "highest_NQR_line_MHz": 105}, "Bi3": {"Vzz_1e21_V_per_m2": -63.6, "asymmetry": 0.18, "Vzz_axis": "at 17° to its shortest bond (to O)", "isotope": "209Bi", "quadrupole_coupling_size_MHz": 649, "highest_NQR_line_MHz": 108}, "Bi4": {"Vzz_1e21_V_per_m2": -69.8, "asymmetry": 0.36, "Vzz_axis": "at 27° to its shortest bond (to O)", "isotope": "209Bi", "quadrupole_coupling_size_MHz": 712, "highest_NQR_line_MHz": 118}, "Bi5": {"Vzz_1e21_V_per_m2": -51.5, "asymmetry": 0.36, "Vzz_axis": "at 28° to its shortest bond (to O)", "isotope": "209Bi", "quadrupole_coupling_size_MHz": 526, "highest_NQR_line_MHz": 86.7}, "Bi6": {"Vzz_1e21_V_per_m2": -54.4, "asymmetry": 0.33, "Vzz_axis": "at 38° to its shortest bond (to O)", "isotope": "209Bi", "quadrupole_coupling_size_MHz": 555, "highest_NQR_line_MHz": 91.7}, "Bi7": {"Vzz_1e21_V_per_m2": -58.2, "asymmetry": 0.11, "Vzz_axis": "at 21° to its shortest bond (to O)", "isotope": "209Bi", "quadrupole_coupling_size_MHz": 594, "highest_NQR_line_MHz": 98.9}, "Bi8": {"Vzz_1e21_V_per_m2": -58.7, "asymmetry": 0.25, "Vzz_axis": "at 35° to its shortest bond (to O)", "isotope": "209Bi", "quadrupole_coupling_size_MHz": 599, "highest_NQR_line_MHz": 99.2}, "Bi9": {"Vzz_1e21_V_per_m2": -66.8, "asymmetry": 0.19, "Vzz_axis": "at 19° to its shortest bond (to O)", "isotope": "209Bi", "quadrupole_coupling_size_MHz": 682, "highest_NQR_line_MHz": 113}, "Bi10": {"Vzz_1e21_V_per_m2": -51.0, "asymmetry": 0.1, "Vzz_axis": "at 23° to its shortest bond (to O)", "isotope": "209Bi", "quadrupole_coupling_size_MHz": 520, "highest_NQR_line_MHz": 86.6}, "Bi11": {"Vzz_1e21_V_per_m2": -53.3, "asymmetry": 0.36, "Vzz_axis": "at 36° to its shortest bond (to O)", "isotope": "209Bi", "quadrupole_coupling_size_MHz": 544, "highest_NQR_line_MHz": 89.7}, "Co1": {"Vzz_1e21_V_per_m2": 5.58, "asymmetry": 0.93, "isotope": "59Co", "quadrupole_coupling_size_MHz": 56.6, "highest_NQR_line_MHz": 11.0}, "Co2": {"Vzz_1e21_V_per_m2": 10.3, "asymmetry": 0.81, "isotope": "59Co", "quadrupole_coupling_size_MHz": 104, "highest_NQR_line_MHz": 20.8}, "O1": {"Vzz_1e21_V_per_m2": -3.22, "asymmetry": 0.78, "isotope": "17O", "quadrupole_coupling_size_MHz": 1.99, "highest_NQR_line_MHz": 0.546}, "O2": {"Vzz_1e21_V_per_m2": 5.95, "asymmetry": 0.7, "isotope": "17O", "quadrupole_coupling_size_MHz": 3.68, "highest_NQR_line_MHz": 1.02}, "O3": {"Vzz_1e21_V_per_m2": -2.35, "asymmetry": 0.92, "isotope": "17O", "quadrupole_coupling_size_MHz": 1.46, "highest_NQR_line_MHz": 0.39}, "O4": {"Vzz_1e21_V_per_m2": -6.79, "asymmetry": 0.19, "isotope": "17O", "quadrupole_coupling_size_MHz": 4.2, "highest_NQR_line_MHz": 1.25}, "O5": {"Vzz_1e21_V_per_m2": -6.74, "asymmetry": 0.08, "isotope": "17O", "quadrupole_coupling_size_MHz": 4.17, "highest_NQR_line_MHz": 1.25}, "O6": {"Vzz_1e21_V_per_m2": -2.71, "asymmetry": 0.73, "isotope": "17O", "quadrupole_coupling_size_MHz": 1.68, "highest_NQR_line_MHz": 0.464}, "O7": {"Vzz_1e21_V_per_m2": 6.18, "asymmetry": 0.83, "isotope": "17O", "quadrupole_coupling_size_MHz": 3.83, "highest_NQR_line_MHz": 1.04}, "O8": {"Vzz_1e21_V_per_m2": 5.75, "asymmetry": 0.81, "isotope": "17O", "quadrupole_coupling_size_MHz": 3.56, "highest_NQR_line_MHz": 0.971}, "O9": {"Vzz_1e21_V_per_m2": 6.66, "asymmetry": 0.67, "isotope": "17O", "quadrupole_coupling_size_MHz": 4.12, "highest_NQR_line_MHz": 1.15}, "O10": {"Vzz_1e21_V_per_m2": 4.78, "asymmetry": 0.4, "isotope": "17O", "quadrupole_coupling_size_MHz": 2.96, "highest_NQR_line_MHz": 0.862}, "O11": {"Vzz_1e21_V_per_m2": 7.21, "asymmetry": 0.61, "isotope": "17O", "quadrupole_coupling_size_MHz": 4.46, "highest_NQR_line_MHz": 1.26}, "O12": {"Vzz_1e21_V_per_m2": 5.51, "asymmetry": 0.78, "isotope": "17O", "quadrupole_coupling_size_MHz": 3.41, "highest_NQR_line_MHz": 0.936}, "O13": {"Vzz_1e21_V_per_m2": -5.95, "asymmetry": 0.97, "isotope": "17O", "quadrupole_coupling_size_MHz": 3.68, "highest_NQR_line_MHz": 0.979}, "O14": {"Vzz_1e21_V_per_m2": -4.75, "asymmetry": 0.26, "isotope": "17O", "quadrupole_coupling_size_MHz": 2.94, "highest_NQR_line_MHz": 0.871}, "O15": {"Vzz_1e21_V_per_m2": -5.77, "asymmetry": 0.37, "isotope": "17O", "quadrupole_coupling_size_MHz": 3.57, "highest_NQR_line_MHz": 1.04}, "O16": {"Vzz_1e21_V_per_m2": 5.25, "asymmetry": 0.25, "isotope": "17O", "quadrupole_coupling_size_MHz": 3.25, "highest_NQR_line_MHz": 0.963}, "O17": {"Vzz_1e21_V_per_m2": 5.9, "asymmetry": 0.68, "isotope": "17O", "quadrupole_coupling_size_MHz": 3.65, "highest_NQR_line_MHz": 1.02}, "O18": {"Vzz_1e21_V_per_m2": 5.64, "asymmetry": 0.81, "isotope": "17O", "quadrupole_coupling_size_MHz": 3.49, "highest_NQR_line_MHz": 0.953}, "O19": {"Vzz_1e21_V_per_m2": 6.64, "asymmetry": 0.77, "isotope": "17O", "quadrupole_coupling_size_MHz": 4.11, "highest_NQR_line_MHz": 1.13}, "O20": {"Vzz_1e21_V_per_m2": -7.74, "asymmetry": 0.83, "isotope": "17O", "quadrupole_coupling_size_MHz": 4.79, "highest_NQR_line_MHz": 1.3}}}, "ground_state": {"method": "r²SCAN+U", "program": "dft", "energy_above_hull_meV_per_atom": 53, "magnetic_order": "ferrimagnetic", "kind_of_order_is_decided_in_this_method": false}, "notes_on_the_results": {"notes": ["By Löwdin's projections, Bi3's p orbital along the axis of Vzz holds 0.66 electrons, and the two across it 0.52 each on average; Bi4's p orbital along the axis of Vzz holds 0.72 electrons, and the two across it 0.53 each on average; Bi9's p orbital along the axis of Vzz holds 0.68 electrons, and the two across it 0.53 each on average. These counts move charge from anions to cations, so they compare only between sites with like neighbours, and to about 0.03 electron. In our tests an imbalance of under 0.2 electron followed the gradient poorly.", "Where the asymmetry is near 1, Vzz's sign and axis say little.", "The remaining notes are on the crystal's structure and ground state.", "The magnetic order is undecided, since the lowest states are too close to rank with confidence.", "The gap depends on the order: in r²SCAN+U and on the same k-points, another state, with opposed spins and no net moment, has a gap that is 0.08 eV wider.", "The electrons with a U may settle in several states, and this is the lowest that a search found in this cell."]}, "run_times": {"this_property": ["r²SCAN+U single point with electric field gradients (33 atoms, 96 k-points, spin-polarised, 800 eV cutoff): 19 min on 16 vCPUs (AMD EPYC).", "r²SCAN+U single point (33 atoms, 96 k-points, spin-polarised): 4.2 min on 16 vCPUs (AMD EPYC).", "Together these used 6.3 vCPU-hours."]}}